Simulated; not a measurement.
{"formula": "La3MgIr", "space_group": "P-1", "property": "Bader charges", "method": {"name": "r²SCAN, with Bader's analysis of the density", "program": "our DFT code", "known_error": "In our tests on over 100 crystals, our DFT code's and VASP's mean charges of an element differed by 0.01 e in the median, and by about 0.3 e at most, in perchlorates, where our DFT code's match a calculation with all the electrons."}, "notes": ["Sites are numbered by element in the order of the structure's list, and are given only where an element's atoms differ by 0.05 e or more.", "A Bader charge is not an oxidation state: in a salt it's usually smaller, and in an alloy it also counts how the atoms share the space.", "Our own script averages the atoms' charges, and gives any maximum of the density on a bond between two like atoms of a non-metal or metalloid to those atoms.", "Electrons between the atoms, as in an electride, count as an atom's unless the density has a maximum there.", "The values leave out spin–orbit coupling."], "values": {"mean_charges_e": {"La": 0.94, "Mg": -0.82, "Ir": -2.0}, "charges_of_unlike_sites_e": {"La1": 0.85, "La2": 1.07, "La3": 0.9}, "mean_basin_volumes_Å3": {"La": 29.8, "Mg": 35.6, "Ir": 31.6}}, "structure": {"cell": {"a": 6.065, "b": 6.963, "c": 8.888, "alpha": 100.79, "beta": 104.04, "gamma": 114.58}, "sites": [["La", "2i", 0.0705, 0.1755, 0.3145], ["La", "2i", 0.2798, 0.8202, 0.0917], ["La", "2i", 0.3564, 0.456, 0.764], ["Mg", "2i", 0.3194, 0.7586, 0.4771], ["Ir", "2i", 0.2403, 0.1729, 0.9792]], "relaxed_in": "r²SCAN", "starting_structure": "a calculated one from the Open Quantum Materials Database"}, "ground_state": {"method": "r²SCAN", "program": "our DFT code", "energy_above_hull_meV_per_atom": 55, "magnetic_order": "none"}, "run_times": {"this_property": ["Our DFT code, r²SCAN single point with Bader charges (10 atoms, 280 k-points): 24 s on 16 vCPUs (AMD EPYC)."]}}